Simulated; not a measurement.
{"material": "Ca2MgPt2", "structure_type": "space group Immm", "space_group": "Immm (71)", "method": "Plane-wave PAW DFT, on a perfect, fully ordered crystal. r²SCAN, PBEsol and RPBE each relaxed it at 0 K within its space group, and searched its primitive cell for a lower electronic or magnetic state. Each keeps its own lattice. The main method is r²SCAN, whose lattice and moments any further method takes, with no such search. Spin–orbit coupling is left out unless it's named. Each film or square line is a flawless single crystal at 295 K, with the bulk's bands, and with walls that are assumed to scatter every electron diffusely. Grain boundaries, liners, surface states and confinement are left out, so the narrowest widths only show that model's limit. It's solved in the relaxation-time approximation, in which each state takes the transport time of the nearest patch of the Fermi surface in the bulk's full Boltzmann solution for scattering by phonons. A mean is over 192 evenly spread orientations, as for long grains in series.", "lab_check": "This model passed its lab check on elemental metals' films. With diffuse faces the main method differed from 16 measured rises in resistivity of thin single-crystal films, of 6 elemental metals and nearly all from one laboratory, by 39% on average (12 too low), where our limit for passing is 50%, and gave about half of the one magnet's. It differed from 12 less certain values by a factor of 1.5 on average. An earlier study of this model missed a stricter limit on more films. Lines are unchecked. No compound has a firm check.", "conventional_cell_by_method": {"r²SCAN": {"a_A": 4.2929, "b_A": 5.8387, "c_A": 8.7651}, "PBEsol": {"a_A": 4.2991, "b_A": 5.7719, "c_A": 8.6694}, "RPBE": {"a_A": 4.3733, "b_A": 5.9409, "c_A": 8.9389}}, "primitive_cell_in_r²SCAN": {"vectors_A": [[-2.1464, 2.9193, 4.3826], [2.1464, -2.9193, 4.3826], [2.1464, 2.9193, -4.3826]], "fractional_sites": [["Ca", 0.3, 0.3, 0.0], ["Ca", 0.7, 0.7, 0.0], ["Mg", 0.0, 0.5, 0.5], ["Pt", 0.2679, 0.0, 0.2679], ["Pt", 0.7321, 0.0, 0.7321]]}, "largest_difference_from_a_fuller_solution_on_the_Cartesian_axes_at_5_to_20_nm_percent": {"r²SCAN": 1.8, "PBEsol": 1.6, "RPBE": 2.0, "r²SCAN with spin–orbit coupling": 1.4}, "widths_nm": [2, 3, 4, 5, 7, 10, 15, 20, 30, 50], "mean_resistivity_uohm_cm": {"r²SCAN": {"bulk": 9.65, "film": [42.6, 33.0, 27.8, 24.6, 20.6, 17.5, 14.9, 13.6, 12.2, 11.1], "line": [86.6, 61.5, 48.8, 41.1, 32.2, 25.4, 20.1, 17.4, 14.7, 12.6]}, "PBEsol": {"bulk": 9.27, "film": [41.6, 32.2, 27.1, 23.9, 20.1, 17.0, 14.5, 13.1, 11.8, 10.7], "line": [85.1, 60.4, 47.8, 40.2, 31.5, 24.8, 19.6, 16.9, 14.2, 12.1]}, "RPBE": {"bulk": 9.31, "film": [42.8, 33.0, 27.8, 24.5, 20.5, 17.3, 14.7, 13.4, 12.0, 10.8], "line": [88.3, 62.5, 49.5, 41.6, 32.5, 25.5, 20.0, 17.3, 14.5, 12.3]}, "r²SCAN with spin–orbit coupling": {"bulk": 12.0, "film": [47.6, 37.1, 31.5, 28.0, 23.7, 20.3, 17.6, 16.1, 14.7, 13.6], "line": [93.8, 67.1, 53.5, 45.3, 35.9, 28.7, 23.0, 20.1, 17.3, 15.1]}}, "least_and_most_of_the_orientations_tried_in_r²SCAN_uohm_cm": {"film": {"5 nm": [14.4, 33.2], "10 nm": [11.7, 22.8], "20 nm": [10.0, 17.1]}, "line": {"5 nm": [23.8, 51.5], "10 nm": [16.5, 31.1], "20 nm": [12.5, 20.9]}}, "by_top_face_in_r²SCAN_uohm_cm": {"(001), with the current along [100]": {"film": {"5 nm": 15.0, "10 nm": 11.8, "20 nm": 10.0}, "line": {"5 nm": 29.0, "10 nm": 18.5, "20 nm": 13.1}}, "(001), with the current at right angles to [100]": {"film": {"5 nm": 14.4, "10 nm": 11.7, "20 nm": 10.1}, "line": {"5 nm": 23.9, "10 nm": 16.5, "20 nm": 12.5}}, "(100), with the current along [010]": {"film": {"5 nm": 16.9, "10 nm": 13.1, "20 nm": 10.9}, "line": {"5 nm": 23.8, "10 nm": 16.5, "20 nm": 12.5}}, "(100), with the current at right angles to [010]": {"film": {"5 nm": 22.1, "10 nm": 17.9, "20 nm": 15.3}, "line": {"5 nm": 40.7, "10 nm": 26.6, "20 nm": 19.3}}, "(010), with the current along [100]": {"film": {"5 nm": 20.8, "10 nm": 14.6, "20 nm": 11.3}, "line": {"5 nm": 29.0, "10 nm": 18.5, "20 nm": 13.1}}, "(010), with the current at right angles to [100]": {"film": {"5 nm": 29.4, "10 nm": 20.8, "20 nm": 16.3}, "line": {"5 nm": 40.8, "10 nm": 26.6, "20 nm": 19.3}}, "(110), with the current along [1-11]": {"film": {"5 nm": 25.6, "10 nm": 18.4, "20 nm": 14.5}, "line": {"5 nm": 49.0, "10 nm": 30.0, "20 nm": 20.2}}, "(110), with the current at right angles to [1-11]": {"film": {"5 nm": 25.3, "10 nm": 17.9, "20 nm": 13.9}, "line": {"5 nm": 47.2, "10 nm": 28.6, "20 nm": 19.1}}, "(101), with the current along [11-1]": {"film": {"5 nm": 28.8, "10 nm": 20.3, "20 nm": 15.5}, "line": {"5 nm": 49.0, "10 nm": 29.9, "20 nm": 20.1}}, "(101), with the current at right angles to [11-1]": {"film": {"5 nm": 21.2, "10 nm": 15.7, "20 nm": 12.5}, "line": {"5 nm": 40.5, "10 nm": 24.9, "20 nm": 16.9}}, "(011), with the current along [100]": {"film": {"5 nm": 19.9, "10 nm": 14.1, "20 nm": 11.0}, "line": {"5 nm": 29.2, "10 nm": 18.6, "20 nm": 13.2}}, "(011), with the current at right angles to [100]": {"film": {"5 nm": 31.9, "10 nm": 22.1, "20 nm": 16.7}, "line": {"5 nm": 47.4, "10 nm": 29.3, "20 nm": 20.0}}, "(111), with the current along [1-10]": {"film": {"5 nm": 24.0, "10 nm": 16.5, "20 nm": 12.4}, "line": {"5 nm": 32.9, "10 nm": 20.8, "20 nm": 14.5}}, "(111), with the current at right angles to [1-10]": {"film": {"5 nm": 31.7, "10 nm": 22.1, "20 nm": 16.9}, "line": {"5 nm": 48.9, "10 nm": 30.1, "20 nm": 20.6}}}, "mean_resistivity_of_a_10_nm_line": {"range_across_methods_as_percent_of_their_mean": 15.0, "over_copper's_in_the_same_functional": {"r²SCAN": 3.13, "PBEsol": 3.09, "RPBE": 2.94, "r²SCAN with spin–orbit coupling": 3.53}}, "mean_resistivity_of_a_5_nm_line": {"range_across_methods_as_percent_of_their_mean": 12.0, "over_copper's_in_the_same_functional": {"r²SCAN": 2.83, "PBEsol": 2.8, "RPBE": 2.69, "r²SCAN with spin–orbit coupling": 3.12}}, "run_times": ["r²SCAN relaxation of the crystal, with a search for lower electronic states, in the DFT code (5 atoms): 1,030 s on 32 vCPUs (Intel Xeon).", "PBEsol relaxation of the crystal, with a search for lower electronic states, in the DFT code (5 atoms): 206 s on 32 vCPUs (AMD EPYC).", "RPBE relaxation of the crystal, with a search for lower electronic states, in the DFT code (5 atoms): 1,207 s on 32 vCPUs (Intel Xeon).", "r²SCAN phonons and phonon-limited resistivity, in the DFT code (5 atoms): 171 s on one H100.", "PBEsol phonons and phonon-limited resistivity, in the DFT code (5 atoms): 84 s on one H100.", "RPBE phonons and phonon-limited resistivity, in the DFT code (5 atoms): 105 s on one H100.", "r²SCAN with spin–orbit coupling phonons and phonon-limited resistivity, in the DFT code (5 atoms): 655 s on one H100."]}